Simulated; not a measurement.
{"title": "Selective deposition: binding and first reactions of MoCl₅ [molybdenum pentachloride] on amorphous WO₃ with 4.1 OH per nm² (a model of tungsten's native oxide)", "notation": "A star marks what is bound to the surface.", "series": [{"series": "Selective deposition: MoCl₅ [molybdenum pentachloride] on each surface", "what_changes": "the surface"}, {"series": "Selective deposition: each precursor on amorphous WO₃ with 4.1 OH per nm² (a model of tungsten's native oxide)", "what_changes": "the precursor"}], "method": {"slab": "The slab is a free film of fixed area, which a learned potential quenched from the melt, gave three split water molecules on top, and annealed. r²SCAN+rVV10 then relaxed it, and found no lower form in three anneals of 2 ps from 700 K. Its lower part is held, and its back is bare. For this record DFT relaxed all but the 41 held atoms of the slab's 105 (W₂₄H₆O₇₅), in a periodic cell of 13.00 by 13.00 Å at 120° (1.46 nm²) that is 30 Å high.", "dft": "Plane-wave PAW DFT, with a cutoff of 540 eV (around which the plane waves fade out), the Γ point alone, Gaussian smearing of 0.01 eV and a dipole correction. Each gas is one molecule in a box, at the same cutoff. Structures were converged on r²SCAN+rVV10's own forces, to 0.03 eV/Å unless a doubt says otherwise, by our optimiser, in which a learned potential only chooses the next point. Each energy is then a single point with a search for lower electronic states, magnetic ones included. The values in HSE06-D3(BJ), optB88-vdW and rev-vdW-DF2 are such single points on r²SCAN+rVV10's structures, and not those methods' own minima or saddles. ωB97M-V was run only where r²SCAN+rVV10 gives the slab a gap of over 1.2 eV in all the states concerned.", "search_for_poses": "Poses of the whole molecule were proposed by the learned potential PET-MAD-S 1.6.0 and another learned potential, from 208 starts and by brief heating. DFT relaxed 6 of the lowest. The bound state is the lowest that stayed whole, of those and of the reactions' own starts, and a lower one may exist.", "search_for_reactions": "The sorts of reaction were chosen by rule, from the molecule's groups and the face's sites. Each was searched with the potential PET-MAD (PET-MAD-S 1.6, learned from r²SCAN without spin), with D3(BJ) added, from many docked starts at a few sites of each kind and from the lowest poses, by climbing from half-made bonds and by driving them. A second search with a learned potential proposed further paths. DFT followed the likeliest paths of the likeliest sorts, going by their tops and by how firmly their products are held. A product is its own path's, and a lower one may lie at another site. A saddle has a negative curvature in DFT, and was followed down on both sides. No barrier was searched for between the gas, the bound state and a path's own start. A lower path, or another reaction altogether, may exist.", "warnings": "The optimiser's points go through the program's interface for dynamics, which can warn of a trajectory's energy whenever the search jumps to an unrelated structure. A real change of electronic state at a given structure shows against its single point, and is then listed as a doubt.", "states": "All of these are r²SCAN+rVV10's, unless a key names another method. An atom's number is its place in the cell, and a bonded neighbour is any atom within about 1.3 times the sum of the covalent radii, which at a saddle can be a mere contact. Energies count from the surface before the step, with any arriving gas far away. An imaginary wavenumber is from DFT's curvature along a direction that the optimiser's model gave, so its size is a lower limit. Atoms' moments are Hirshfeld's. A slab's gap and edges are those of the whole thin slab at its k-points, surface states and underside included, so they aren't the material's own. Where a molecule has no bound empty level, its LUMO is a state of its box. The dipole is the whole cell's, and is positive where its positive end is on top. Lists of vibrations hold the other atoms still, and so can give a smaller imaginary one. Positions are those of the molecule and the atoms that hold it, with the vacuum along +z."}, "known_errors": ["This method's transition states missed our check against measurements: r²SCAN+rVV10 put 18 of 19, mostly of small molecules on silicon and metals, lower against the gas than experiments do, and was off by 0.38 eV on average (76% of their mean size, or 3.7 decades in a rate at 250 °C), and rev-vdW-DF2 by 0.30 eV (59%). A second check judged r²SCAN+rVV10's mean errors by pass marks that we fixed beforehand. Its measurements are mostly of small molecules, and its desorptions mostly of weakly bound ones, near 200 K. The 55 free-energy barriers to desorption from metals were 22% off, mostly too high, which passes, but is no better than guessing one value for all (rev-vdW-DF2 was 30% off, mostly too low, and misses). Without Au and Ag r²SCAN+rVV10's error is 32%, which would miss. The 31 on bare oxides and graphite were 18% off, which passes (rev-vdW-DF2 was 29% off, and misses). The 20 prefactors of desorption were 1.5 decades off, mostly too high, which only just passes, but is no better than guessing one value for all. The 16 free-energy barriers to a first reaction on metals were 26% off, mostly too low, which misses (rev-vdW-DF2 was 26% off, mostly too low, and misses). The 14 free-energy barriers to a layer's decomposition on metals were 51% off, mostly too high, which misses, and is no better than guessing one value for all (rev-vdW-DF2 was 50% off, and misses). The worst was four times too high, in a perfect layer that left its fragments no free site, and 3 more layers gave no value. The 10 chances that a precursor reacts at a collision were 4.2 decades off, too high in 8, which misses, and is no better than guessing one value for all (rev-vdW-DF2 was 4.0 decades off, too high in 8, and misses). About half of those references are our estimates from the dose that saturates a face, whereas the calculation is for its best site. The 12 chances that H₂ or CH₄ reacts at a collision with a metal were 1.6 decades off, too high in 12, which passes (rev-vdW-DF2 was 1.0 decades off, too high in 10, and passes). The 43 full layers' densities were 27% off, which misses. On metals the outcome was right for 42 of 43 molecules that react on heating, and 18 of 27 that leave whole, which misses. Another 5 of its slowest cases hadn't ended. No rate was checked for a precursor of Mo, Ru or Hf, on a native oxide, or for any precursor on a layer.", "In r²SCAN+rVV10, 39 bound states moved by 0.02 eV on average (1% of the binding), and by 0.2 eV at most. The tops of 34 fastest reactions moved by 0.11 eV (11% of the barrier): four were lower by 0.1 to 0.5 eV, and three were higher, the worst by 0.8 and 1.2 eV. Once a slower reaction's top fell by 0.5 eV, which made it the fastest. Both searches share their potentials and their rules for sites, so they can miss the same path.", "Outside the rates, energies are electronic ones, extrapolated to no smearing, with no zero-point, thermal or entropy terms and no spin–orbit coupling. They hold for this slab and coverage, and the slab's size wasn't varied for this case.", "The face is one ideal slab, without steps, defects or impurities other than any that its description names, and it carries one such molecule in each cell.", "These are calculated steps on ideal slabs, and no forecast of whether or where a film grows, even where the methods agree. A rule that we built on such steps called 22 of 50 published cases of selective deposition rightly (44%), where always saying “no selectivity” gets 25."], "doubts": ["This is one patch of 1.5 nm² of one glass, whose sites differ from each other and from other patches'. All of its W is W(VI), where a real native oxide has lower oxides and the metal beneath it, which can take or give electrons.", "Some of these results are doubtful; see the notes after them."], "binding": {"value": {"quantity": "adsorption energy, which is negative where it binds. With its sign turned it's the barrier to desorption, if none lies in the way of adsorption", "eV": {"r²SCAN+rVV10": -1.43, "HSE06-D3(BJ)": -1.47, "optB88-vdW": -1.45, "rev-vdW-DF2": -1.2}, "agreement": "The slab's 4 methods with dispersion agree on the sign, and span 0.27 eV, or 19% of r²SCAN+rVV10's value."}, "relaxed_poses_above_the_lowest_in_r²SCAN+rVV10_eV": "0.00, 0.00, 0.24, 0.26, 0.37, 0.38. These are the relaxations' own energies, before any search for a lower magnetic state.", "held_by": "1 bond between its Mo and the face's O, 2 bonds between its Cl and the face's W and 1 hydrogen bond between its Cl and the face's H", "shortest_distances_Å": {"its Mo to the face's O": 1.78, "its Cl to the face's W": 2.46, "its Cl to the face's H": 2.29}, "its_most_stretched_bond": "Mo–Cl, by 17%", "states": {"the surface alone": {"bonded_neighbours_Å": {"W29": "O74 1.69, O63 1.78, O26 1.82, O18 1.84", "O74": "W29 1.69"}, "bader_charges_e": {"W29": 2.98, "O74": -0.84}, "gap_eV": {"r²SCAN+rVV10": 2.83, "HSE06-D3(BJ)": 3.83}, "band_edges_from_the_vacuum_eV": {"r²SCAN+rVV10": {"highest_filled": -8.19, "lowest_empty": -5.36}, "HSE06-D3(BJ)": {"highest_filled": -8.97, "lowest_empty": -5.14}}, "dipole_e_Å": 0.36}, "the free molecule": {"bonded_neighbours_Å": {"Mo106": "Cl111 2.22, Cl110 2.24, Cl107 2.24, Cl109 2.31, Cl108 2.31", "Cl109": "Mo106 2.31"}, "bader_charges_e": {"Mo106": 2.08, "Cl109": -0.46}, "moments_muB": {"molecule": 1.0, "Mo106": 0.79}, "homo_lumo_gap_eV": {"r²SCAN+rVV10": 0.49, "HSE06-D3(BJ)": 1.66}}, "the bound molecule": {"bonded_neighbours_Å": {"W29": "O63 1.76, O18 1.80, O26 1.81, O74 2.08, Cl109 2.46, Cl107 2.56", "O74": "Mo106 1.78, W29 2.08", "Mo106": "O74 1.78, Cl111 2.27, Cl110 2.27, Cl108 2.28, Cl107 2.61, Cl109 2.63", "Cl109": "W29 2.46, Mo106 2.63"}, "bader_charges_e": {"W29": 3.0, "O74": -0.95, "Mo106": 2.21, "Cl109": -0.53, "sum over the atoms from the gas": -0.25}, "moments_muB": {"cell": 1.0, "Mo106": 0.8, "Cl110": 0.11}, "gap_eV": {"r²SCAN+rVV10": 1.19, "HSE06-D3(BJ)": 2.36}, "dipole_e_Å": 0.23}}, "vibrations": {"method": "r²SCAN+rVV10, harmonic, with imaginary wavenumbers written as negative", "moving_atoms": "Cl5MoO", "zero_point_energy_less_the_reactants_eV": 0.03, "wavenumbers_per_cm": [800, 487, 393, 390, 379, 337, 280, 245, 212, 193, 184, 174, 140, 132, 103, 100, 95, 86, 47, 40, 31]}, "positions_Å": "O18 -6.14 10.48 16.00; O26 -3.77 10.82 14.48; W29 -4.50 9.78 15.76; O63 -4.80 8.32 14.84; O74 -2.56 9.16 16.20; Mo106 -2.15 9.32 17.92; Cl107 -3.51 11.48 17.39; Cl108 -0.12 10.36 17.88; Cl109 -4.65 8.49 17.86; Cl110 -1.27 7.26 18.26; Cl111 -2.70 9.80 20.07"}, "notes_on_the_binding": ["HSE06-D3(BJ)'s values are less sure, since the program warned of the surface alone and the bound molecule (dispersion reference change)."], "reactions": [{"sort": "exchange of its Cl with the face's O–H", "equation": "O–H* + MoCl₅ → O–MoCl₄* + HCl", "reacting_bonds": {"where_the_path's_search_began": "at an O atom bonded to one W, with the proton of a neighbour, an OH bonded to one W", "bonds_to_form": ["H105–Cl107", "Mo106–O78"], "bonds_to_break": ["O54–H105"], "bonds_free_to_break_or_stay": ["Mo106–Cl107"]}, "outcome": "One saddle was found on the path. The product has a lower form, which DFT relaxed from another start, and the way to it wasn't calculated.", "doubts": ["Some of these results are doubtful; see the notes after them."], "values": [{"quantity": "barrier, from the bound molecule to the highest saddle", "eV": {"r²SCAN+rVV10": 1.23, "HSE06-D3(BJ)": 1.22, "optB88-vdW": 1.07, "rev-vdW-DF2": 1.1}, "agreement": "The slab's 4 methods with dispersion span 0.16 eV, or 13% of r²SCAN+rVV10's value."}, {"quantity": "energy of the highest saddle, from the reactants apart", "eV": {"r²SCAN+rVV10": -0.2, "HSE06-D3(BJ)": -0.25, "optB88-vdW": -0.38, "rev-vdW-DF2": -0.1}, "agreement": "The slab's 4 methods with dispersion agree on the sign, and span 0.28 eV, or 140% of r²SCAN+rVV10's value."}, {"quantity": "reaction energy with all the products on the surface, from the reactants apart", "eV": {"r²SCAN+rVV10": -0.21, "HSE06-D3(BJ)": -0.28, "optB88-vdW": -0.39, "rev-vdW-DF2": -0.12}, "agreement": "The slab's 4 methods with dispersion agree on the sign, and span 0.27 eV, or 129% of r²SCAN+rVV10's value."}, {"quantity": "reaction energy with the by-product in the gas, from the reactants apart", "eV": {"r²SCAN+rVV10": 0.18, "HSE06-D3(BJ)": 0.13, "optB88-vdW": 0.02, "rev-vdW-DF2": 0.22}, "agreement": "The slab's 4 methods with dispersion agree on the sign, and span 0.20 eV, or 111% of r²SCAN+rVV10's value."}, {"quantity": "the same, with the product in its settled form", "eV": {"r²SCAN+rVV10": -0.74, "HSE06-D3(BJ)": -0.67, "optB88-vdW": -0.85, "rev-vdW-DF2": -0.64}, "agreement": "The slab's 4 methods with dispersion agree on the sign, and span 0.21 eV, or 28% of r²SCAN+rVV10's value."}, {"quantity": "desorption energy of the by-product, which includes the surface's relaxation afterwards, with no barrier searched for", "eV": {"r²SCAN+rVV10": 0.39, "HSE06-D3(BJ)": 0.41, "optB88-vdW": 0.4, "rev-vdW-DF2": 0.34}, "agreement": "The slab's 4 methods with dispersion agree on the sign, and span 0.07 eV, or 18% of r²SCAN+rVV10's value."}], "notes": ["HSE06-D3(BJ)'s values are less sure, since the program warned of the surface before the step, the path's start, the saddle, the path's end, the surface after the step and the settled product (dispersion reference change)."], "states": [{"state": "the path's start", "is": "a minimum", "energy_eV": -1.1, "lengths_Å": {"H105–Cl107": 2.1, "Mo106–O78": 2.12, "O54–H105": 0.98, "Mo106–Cl107": 2.34}, "bonded_neighbours_Å": {"O54": "H105 0.98, W25 1.83", "O78": "W41 1.76, Mo106 2.12", "H105": "O54 0.98", "Mo106": "O78 2.12, Cl110 2.24, Cl111 2.25, Cl109 2.32, Cl107 2.34, Cl108 2.36", "Cl107": "Mo106 2.34"}, "bader_charges_e": {"O54": -1.12, "O78": -0.97, "H105": 0.65, "Mo106": 2.21, "Cl107": -0.47, "sum over the atoms from the gas": 0.01}, "moments_muB": {"cell": 1.0, "Mo106": 0.77}, "gap_eV": {"r²SCAN+rVV10": 0.52, "HSE06-D3(BJ)": 1.65}, "dipole_e_Å": 0.28}, {"state": "the saddle", "is": "a saddle", "energy_eV": -0.2, "lengths_Å": {"H105–Cl107": 1.3, "Mo106–O78": 1.98, "O54–H105": 2.55, "Mo106–Cl107": 3.5}, "angles_deg": {"O54–H105–Cl107": 110, "Mo106–Cl107–H105": 109, "Cl107–Mo106–O78": 76}, "imaginary_wavenumber_per_cm": 33, "bonded_neighbours_Å": {"O54": "W25 1.71", "O78": "W41 1.80, Mo106 1.98", "H105": "Cl107 1.30", "Mo106": "O78 1.98, Cl111 2.20, Cl109 2.21, Cl108 2.27, Cl110 2.28", "Cl107": "H105 1.30"}, "bader_charges_e": {"O54": -0.87, "O78": -0.99, "H105": 0.38, "Mo106": 2.18, "Cl107": -0.36}, "moments_muB": {"cell": 1.0, "Mo106": 0.75}, "gap_eV": {"r²SCAN+rVV10": 0.63, "HSE06-D3(BJ)": 1.73}, "dipole_e_Å": 0.43}, {"state": "the path's end", "is": "a minimum", "energy_eV": -0.21, "lengths_Å": {"H105–Cl107": 1.31, "Mo106–O78": 1.99, "O54–H105": 2.94, "Mo106–Cl107": 3.98}, "bonded_neighbours_Å": {"O54": "W25 1.70", "O78": "W41 1.80, Mo106 1.99", "H105": "Cl107 1.31", "Mo106": "O78 1.99, Cl109 2.20, Cl111 2.20, Cl108 2.25, Cl110 2.28", "Cl107": "H105 1.31"}, "bader_charges_e": {"O54": -0.86, "O78": -0.98, "H105": 0.39, "Mo106": 2.17, "Cl107": -0.4}, "moments_muB": {"cell": 1.0, "Mo106": 0.75}, "gap_eV": {"r²SCAN+rVV10": 0.65, "HSE06-D3(BJ)": 1.76}, "dipole_e_Å": 0.4}, {"state": "the surface after the step", "is": "a minimum", "lengths_Å": {"Mo106–O78": 1.98}, "bonded_neighbours_Å": {"O54": "W25 1.71", "O78": "W41 1.81, Mo106 1.98", "Mo106": "O78 1.98, Cl109 2.19, Cl111 2.20, Cl108 2.25, Cl110 2.28"}, "bader_charges_e": {"O54": -0.87, "O78": -0.99, "Mo106": 2.17}, "moments_muB": {"cell": 1.0, "Mo106": 0.75}, "gap_eV": {"r²SCAN+rVV10": 0.61, "HSE06-D3(BJ)": 1.73}, "band_edges_from_the_vacuum_eV": {"r²SCAN+rVV10": {"highest_filled": -6.8, "lowest_empty": -6.18}, "HSE06-D3(BJ)": {"highest_filled": -7.65, "lowest_empty": -5.93}}, "dipole_e_Å": 0.54}, {"state": "the leaving gas", "is": "a molecule of HCl", "lengths_Å": {"H105–Cl107": 1.28}, "bonded_neighbours_Å": {"H105": "Cl107 1.28", "Cl107": "H105 1.28"}, "bader_charges_e": {"H105": 0.29, "Cl107": -0.29}, "homo_lumo_gap_eV": {"r²SCAN+rVV10": 7.77, "HSE06-D3(BJ)": 8.29}}, {"state": "the settled product", "bonded_neighbours_Å": {"O54": "Mo106 1.87, W25 1.89", "O78": "W41 1.74, Mo106 2.15", "Mo106": "O54 1.87, O78 2.15, Cl109 2.26, Cl110 2.29, Cl108 2.29, Cl111 2.41"}, "bader_charges_e": {"O54": -1.03, "O78": -0.96, "Mo106": 2.31}, "moments_muB": {"cell": 1.0, "Mo106": 0.75}, "gap_eV": {"r²SCAN+rVV10": 0.56, "HSE06-D3(BJ)": 1.69}, "dipole_e_Å": 0.03}], "vibrations_at_its_top": {"method": "r²SCAN+rVV10, harmonic, with imaginary wavenumbers written as negative", "moving_atoms": "HCl5MoO3", "zero_point_energy_less_the_reactants_eV": -0.05, "wavenumbers_per_cm": [2662, 959, 937, 747, 455, 437, 424, 391, 390, 359, 352, 346, 302, 262, 247, 246, 194, 186, 162, 148, 127, 112, 100, 86, 80, 59, 47, 41, 27, -35]}, "positions_Å": {"the saddle": "W25 3.07 5.38 15.08; W41 2.46 9.79 14.46; O54 2.89 6.76 16.07; O78 1.78 9.14 16.00; H105 4.73 7.81 17.49; Mo106 0.93 9.33 17.78; Cl107 4.22 8.40 18.53; Cl108 2.30 11.11 18.09; Cl109 0.88 7.15 18.09; Cl110 0.06 9.73 19.85; Cl111 -0.85 10.12 16.77", "the surface after the step": "W25 3.08 5.40 15.11; W41 2.45 9.78 14.46; O54 2.87 6.78 16.09; O78 1.72 9.14 15.98; Mo106 0.78 9.29 17.71; Cl108 2.52 10.59 18.30; Cl109 0.75 7.13 18.07; Cl110 -0.24 9.79 19.69; Cl111 -0.84 10.30 16.60"}, "notes_on_the_results": {"doubts": ["Another proposed path, which might be lower, came to nothing in DFT. It reacted in another way first."]}}, {"sort": "scission of its Mo–Cl bond", "equation": "MoCl₅ → MoCl₄* + Cl*", "reacting_bonds": {"where_the_path's_search_began": "with the molecule's Mo brought to an O atom bonded to one W, and its Cl to a W atom bonded to four O, across the bond between those", "bonds_to_form": ["Mo106–O74", "Cl108–W29"], "bonds_to_break": ["Mo106–Cl108"], "bonds_free_to_break_or_stay": ["O74–W29"]}, "outcome": "One saddle was found on the path.", "doubts": ["Some of these results are doubtful; see the notes after them."], "values": [{"quantity": "barrier, from the bound molecule to the highest saddle", "eV": {"r²SCAN+rVV10": 0.7, "HSE06-D3(BJ)": 0.52, "optB88-vdW": 0.63, "rev-vdW-DF2": 0.65}, "agreement": "The slab's 4 methods with dispersion span 0.18 eV, or 26% of r²SCAN+rVV10's value."}, {"quantity": "energy of the highest saddle, from the reactants apart", "eV": {"r²SCAN+rVV10": -0.74, "HSE06-D3(BJ)": -0.95, "optB88-vdW": -0.82, "rev-vdW-DF2": -0.55}, "agreement": "The slab's 4 methods with dispersion agree on the sign, and span 0.40 eV, or 54% of r²SCAN+rVV10's value."}, {"quantity": "reaction energy with all the products on the surface, from the reactants apart", "eV": {"r²SCAN+rVV10": -1.09, "HSE06-D3(BJ)": -1.06, "optB88-vdW": -1.1, "rev-vdW-DF2": -0.87}, "agreement": "The slab's 4 methods with dispersion agree on the sign, and span 0.23 eV, or 21% of r²SCAN+rVV10's value."}], "notes": ["HSE06-D3(BJ)'s values are less sure, since the program warned of the surface before the step, the path's start, the saddle and the path's end (dispersion reference change)."], "states": [{"state": "the saddle", "is": "a saddle", "energy_eV": -0.74, "lengths_Å": {"Mo106–O74": 1.79, "Cl108–W29": 2.34, "Mo106–Cl108": 3.56, "O74–W29": 1.98}, "angles_deg": {"Cl108–Mo106–O74": 50, "W29–O74–Mo106": 155, "Mo106–Cl108–W29": 74, "O74–W29–Cl108": 80}, "imaginary_wavenumber_per_cm": 19, "bonded_neighbours_Å": {"W29": "O26 1.78, O63 1.79, O18 1.79, O74 1.98, Cl108 2.34", "O74": "Mo106 1.79, W29 1.98", "Mo106": "O74 1.79, Cl110 2.25, Cl109 2.27, Cl111 2.31, Cl107 2.33", "Cl108": "W29 2.34"}, "bader_charges_e": {"W29": 3.01, "O74": -1.02, "Mo106": 2.22, "Cl108": -0.53, "sum over the atoms from the gas": -0.18}, "moments_muB": {"cell": 1.0, "Mo106": 0.78}, "gap_eV": {"r²SCAN+rVV10": 0.71, "HSE06-D3(BJ)": 1.83}, "dipole_e_Å": 0.07}, {"state": "the path's end", "is": "a minimum", "energy_eV": -1.09, "lengths_Å": {"Mo106–O74": 1.74, "Cl108–W29": 2.37, "Mo106–Cl108": 3.62, "O74–W29": 2.12}, "bonded_neighbours_Å": {"W29": "O18 1.79, O63 1.80, O26 1.80, O74 2.12, Cl108 2.37, Cl107 2.57", "O74": "Mo106 1.74, W29 2.12", "Mo106": "O74 1.74, Cl109 2.24, Cl110 2.25, Cl111 2.26, Cl107 2.57", "Cl108": "W29 2.37"}, "bader_charges_e": {"W29": 3.0, "O74": -0.93, "Mo106": 2.21, "Cl108": -0.55, "sum over the atoms from the gas": -0.22}, "moments_muB": {"cell": 1.0, "Mo106": 0.78, "Cl111": 0.11}, "gap_eV": {"r²SCAN+rVV10": 0.93, "HSE06-D3(BJ)": 2.14}, "dipole_e_Å": 0.3, "other_bonds_since_the_reactants": "W29–Cl107 formed"}], "notes_on_the_results": {"doubts": ["At the saddle none of the step's own bonds is clearly forming or breaking: each is either well beyond a bond's length or little changed by the unstable mode, in which O74 moves most. So it's either a very loose saddle or that of another motion on the way, such as a group's turning. Values that rest on it are this path's, and a better path may lie lower."]}}], "rates": {"about": "Rates are by transition-state theory, from each named method's energies on r²SCAN+rVV10's structures, with a value for each temperature. The spread is the range of the methods' logarithms. rev-vdW-DF2 and optB88-vdW are close kin, so their agreement shows little. Gases are ideal, with their translation, rigid rotation, symmetry number and spin. Calculated vibrations are r²SCAN+rVV10's harmonic ones, of the whole molecule and of the surface's light atoms that it engages. A small imaginary one counts as real, and any under 50 cm⁻¹ is raised to that. Estimated vibrations come from a rule of ours, which turns a gas's rigid motions into soft vibrations and is fitted to calculated ones, so their prefactors are only typical ones. On 919 calculated states, most of them outside that fit, it misses the free energy's thermal part by 12% on average (about 13-fold in a rate at 280 °C), and by far more with bulky ligands, so it's shifted to match a like calculated state where there is one. Every site is taken to cover 0.2 nm², to match the calculated one, to ignore its neighbours and to trap each molecule that strikes it while it's empty. Desorption follows from that by detailed balance. “At once” marks a constant over kT/h, about 10¹³ s⁻¹, where this theory fails and no spread is given. A reaction's rate is how fast an unreacted site is converted for good, if that were its only reaction. A product can fall back until its by-product leaves, or until a further step uses it up, which is assumed to take a second. Only the time that a site spends unreacted is counted, so a rate can exceed that step's. The rate includes the wait for a molecule, so it can't exceed the collisions, and methods that all reach that limit may still differ on the barrier. Tunnelling, other conformers and a weakly bound molecule's free gliding are left out, so the spread isn't the whole error. These are single steps on an ideal face, and not rates of growth.", "celsius": [150, 250, 350, 450], "gas_pressure_Pa": 10, "log10_collisions_with_a_site_per_second": [4.2, 4.1, 4.1, 4.1], "the_whole_molecule": {"vibrations": "calculated", "entropy_of_adsorption_J_per_mol_K_at_250_C_and_1_bar": -196, "desorption": {"log10_prefactor_per_second_at_250_C": 18.2, "arrhenius_activation_energy_eV_at_250_C": {"r²SCAN+rVV10": 1.33, "rev-vdW-DF2": 1.09, "optB88-vdW": 1.34, "HSE06-D3(BJ)": 1.36}, "log10_rate_constant_per_second": {"r²SCAN+rVV10": [2.3, 5.4, 7.4, 8.9], "rev-vdW-DF2": [5.1, 7.6, 9.3, 10.5], "optB88-vdW": [2.2, 5.3, 7.3, 8.8], "HSE06-D3(BJ)": [1.9, 5.1, 7.1, 8.6], "spread": [3.2, 2.5, 2.2, 1.9]}}, "log10_share_of_sites_taken_if_it_did_not_react": {"r²SCAN+rVV10": [0.0, -1.3, -3.3, -4.8], "rev-vdW-DF2": [-0.9, -3.5, -5.2, -6.4], "optB88-vdW": [0.0, -1.2, -3.2, -4.7], "HSE06-D3(BJ)": [0.0, -1.0, -3.0, -4.6], "spread": [0.9, 2.5, 2.2, 1.8]}}, "reactions": [{"equation": "O–H* + MoCl₅ → O–MoCl₄* + HCl", "vibrations": "calculated", "over_its_transition_state_from_the_bound_molecule": {"log10_prefactor_per_second_at_250_C": 13.8, "arrhenius_activation_energy_eV_at_250_C": {"r²SCAN+rVV10": 1.19, "rev-vdW-DF2": 1.06, "optB88-vdW": 1.03, "HSE06-D3(BJ)": 1.18}, "log10_rate_constant_per_second": {"r²SCAN+rVV10": [-0.4, 2.3, 4.1, 5.5], "rev-vdW-DF2": [1.1, 3.6, 5.2, 6.4], "optB88-vdW": [1.5, 3.9, 5.5, 6.6], "HSE06-D3(BJ)": [-0.2, 2.4, 4.3, 5.6], "spread": [1.9, 1.6, 1.4, 1.1]}}, "log10_reverse_rate_constant_per_second": {"r²SCAN+rVV10": [12.1, 12.1, 12.1, 12.1], "rev-vdW-DF2": [12.0, 12.1, 12.1, 12.1], "optB88-vdW": [12.1, 12.1, 12.1, 12.1], "HSE06-D3(BJ)": [11.9, 11.9, 12.0, 12.0], "spread": [0.2, 0.2, 0.1, 0.1]}, "desorption_of_its_by_product": {"log10_prefactor_per_second_at_250_C": 14.9, "arrhenius_activation_energy_eV_at_250_C": {"r²SCAN+rVV10": 0.31, "rev-vdW-DF2": 0.26, "optB88-vdW": 0.33, "HSE06-D3(BJ)": 0.33}, "log10_rate_constant_per_second": {"r²SCAN+rVV10": [11.1, 11.9, 12.3, 12.7], "rev-vdW-DF2": [11.7, 12.4, 12.8, 13.0], "optB88-vdW": [11.0, 11.7, 12.2, 12.6], "HSE06-D3(BJ)": [10.9, 11.7, 12.2, 12.6], "spread": [0.8, 0.7, 0.6, 0.4]}}, "log10_chance_that_a_colliding_molecule_reacts_before_it_leaves": {"r²SCAN+rVV10": [-3.8, -3.5, -3.5, -3.5], "rev-vdW-DF2": [-4.4, -4.2, -4.2, -4.1], "optB88-vdW": [-1.8, -1.9, -2.1, -2.3], "HSE06-D3(BJ)": [-3.1, -3.0, -3.1, -3.2], "spread": [2.6, 2.3, 2.1, 1.8]}, "log10_rate_per_site_per_second_if_it_were_the_only_reaction": {"r²SCAN+rVV10": [-1.4, 0.6, 0.6, 0.6], "rev-vdW-DF2": [-0.3, -0.1, -0.1, -0.1], "optB88-vdW": [0.4, 2.2, 2.0, 1.8], "HSE06-D3(BJ)": [-1.2, 1.1, 1.0, 0.9], "spread": [1.8, 2.3, 2.1, 1.9]}}, {"equation": "MoCl₅ → MoCl₄* + Cl*", "note": "By r²SCAN+rVV10 at 150 °C its product mostly falls back, so its rate rests on the assumed further step, and would be higher if that is quicker.", "vibrations": "calculated and estimated", "over_its_transition_state_from_the_bound_molecule": {"log10_prefactor_per_second_at_250_C": 13.8, "log10_rate_constant_per_second": {"r²SCAN+rVV10": [5.3, 6.9, 8.0, 8.8], "rev-vdW-DF2": [5.8, 7.3, 8.4, 9.1], "optB88-vdW": [6.1, 7.6, 8.6, 9.3], "HSE06-D3(BJ)": [7.4, 8.6, 9.5, 10.1], "spread": [2.1, 1.7, 1.5, 1.3]}}, "log10_rate_per_site_per_second_if_it_were_the_only_reaction": {"r²SCAN+rVV10": [-3.0, -3.6, -5.2, -6.3], "rev-vdW-DF2": [-3.9, -5.7, -7.0, -7.9], "optB88-vdW": [-3.1, -3.5, -5.1, -6.3], "HSE06-D3(BJ)": [-3.8, -3.9, -5.4, -6.5], "spread": [0.9, 2.2, 1.9, 1.6]}}]}, "notes_on_the_results": {"doubts": ["D3's coefficients for W switch near these structures, by a step of about 0.13 eV for each such atom, so HSE06-D3(BJ)'s values are less sure."]}, "run_times": ["placing of the adsorbate's starts, by geometry alone: 3 s on 4 vCPUs (Intel Xeon).", "relaxations with a learned potential, and not DFT, 2 runs (111 atoms): 1 to 39 s each on one shared H100.", "anneals by molecular dynamics, and relaxations with a learned potential, and not DFT, 4 runs (109 to 111 atoms): 44 to 78 s each on one shared H100.", "search for poses with the learned potential PET-MAD-S 1.6.0 and D3 (111 atoms): 1,796 s on 16 vCPUs (AMD EPYC).", "r²SCAN+rVV10 relaxation, with the learned potential PET-MAD choosing the steps, 18 runs (105 to 111 atoms): 40 to 2,038 s each on 16 vCPUs (AMD EPYC, Intel Xeon).", "r²SCAN+rVV10 single point, with a search for lower electronic states, 23 runs (105 to 111 atoms): 77 to 2,832 s each on 16 vCPUs (AMD EPYC, Intel Xeon).", "r²SCAN+rVV10 relaxation of a molecule in the DFT code, with the learned potential PET-MAD choosing the steps, 2 runs (2 to 6 atoms): 30 to 104 s each on 8 vCPUs (AMD EPYC).", "r²SCAN+rVV10 single point of a molecule in the DFT code, with a search for lower electronic states, 2 runs (2 to 6 atoms): 25 to 59 s each on 8 vCPUs (AMD EPYC).", "search for the step's paths with the learned potential PET-MAD and D3(BJ), 2 runs (111 atoms): 5,159 to 7,726 s each on 16 vCPUs (AMD EPYC, Intel Xeon).", "first guesses at the step's saddles with the learned potential PET-MAD and D3(BJ), 2 runs (111 atoms): 287 to 329 s each on 16 vCPUs (AMD EPYC, Intel Xeon).", "searches for saddles and their ends with a learned potential, and not DFT, 6 runs (111 atoms): 41 to 313 s each on one shared H100.", "turning groups about their bonds, with no energies, 2 runs: 3 s each on 4 vCPUs (AMD EPYC).", "checks of the proposed structures with the learned potential PET-MAD and D3(BJ), 2 runs (111 atoms): 418 to 611 s each on 8 vCPUs (AMD EPYC).", "r²SCAN+rVV10 search for saddles and their ends in the DFT code, with the learned potential PET-MAD choosing the steps, 3 runs (111 atoms): 11,493 to 20,948 s each on 16 vCPUs (AMD EPYC).", "rev-vdW-DF2 single point of a molecule in the DFT code, with a search for lower electronic states, 2 runs (2 to 6 atoms): 25 to 35 s each on 8 vCPUs (AMD EPYC, Intel Xeon).", "optB88-vdW single point of a molecule in the DFT code, with a search for lower electronic states, 2 runs (2 to 6 atoms): 24 to 36 s each on 8 vCPUs (AMD EPYC, Intel Xeon).", "HSE06-D3(BJ) single point of a molecule in the DFT code, with a search for lower electronic states (6 atoms): 16 s on one H200.", "rev-vdW-DF2 single point, with a search for lower electronic states, 4 runs (105 to 111 atoms): 42 to 161 s each on 16 vCPUs (AMD EPYC).", "optB88-vdW single point, with a search for lower electronic states, 4 runs (105 to 111 atoms): 69 to 386 s each on 16 vCPUs (AMD EPYC, Intel Xeon).", "HSE06-D3(BJ) single point, with a search for lower electronic states, 2 runs (105 to 109 atoms): 18 to 29 s each on one H200.", "rev-vdW-DF2 single points on 3 structures in the DFT code, with a search for lower electronic states (111 atoms): 422 s on 16 vCPUs (AMD EPYC).", "optB88-vdW single points on 3 structures in the DFT code, with a search for lower electronic states (111 atoms): 451 s on 16 vCPUs (AMD EPYC).", "HSE06-D3(BJ) single points on 3 structures in the DFT code, with a search for lower electronic states (111 atoms): 56 s on one H200.", "HSE06-D3(BJ) single point of a molecule in the DFT code, with a search for lower electronic states (2 atoms): 25 s on 8 vCPUs (Intel Xeon).", "rev-vdW-DF2 single points on 4 structures in the DFT code, with a search for lower electronic states, 2 runs (111 atoms): 468 to 1,041 s each on 16 vCPUs (AMD EPYC, Intel Xeon).", "optB88-vdW single points on 4 structures in the DFT code, with a search for lower electronic states, 2 runs (111 atoms): 439 to 617 s each on 16 vCPUs (AMD EPYC).", "HSE06-D3(BJ) single points on 4 structures in the DFT code, with a search for lower electronic states (111 atoms): 100 s on one H200.", "HSE06-D3(BJ) single points on 4 structures in the DFT code, with a search for lower electronic states (111 atoms): 2,554 s on 16 vCPUs (AMD EPYC).", "r²SCAN+rVV10 force constants by finite differences in the DFT code, 7 runs (105 to 111 atoms): 70 to 1,448 s each on 16 vCPUs (AMD EPYC).", "r²SCAN+rVV10 force constants by finite differences in the DFT code, 2 runs (2 to 6 atoms): 74 to 446 s each on 8 vCPUs (AMD EPYC, Intel Xeon).", "HSE06-D3(BJ) single point, with a search for lower electronic states, 2 runs (109 to 111 atoms): 312 to 778 s each on 16 vCPUs (AMD EPYC, Intel Xeon)."]}